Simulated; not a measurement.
{"formula": "NaGe3As3", "space_group": "Pmc2_1", "property": "Bader charges", "method": {"name": "r²SCAN+rVV10, with Bader's analysis of the density", "program": "our DFT code", "known_error": "In our tests on over 100 crystals, our DFT code's and VASP's mean charges of an element differed by 0.01 e in the median, and by about 0.3 e at most, in perchlorates, where our DFT code's match a calculation with all the electrons."}, "notes": ["Sites are numbered by element in the order of the structure's list, and are given only where an element's atoms differ by 0.05 e or more.", "A Bader charge is not an oxidation state: in a salt it's usually smaller, and in an alloy it also counts how the atoms share the space.", "Our own script averages the atoms' charges, and gives any maximum of the density on a bond between two like atoms of a non-metal or metalloid to those atoms."], "caution": "The crystal's structure or ground state is in some doubt; see the notes after the results.", "structure": {"cell": {"a": 3.766, "b": 8.429, "c": 10.665}, "sites": [["Na", "2a", 0, 0.1279, 0], ["Ge", "2a", 0, 0.2178, 0.2723], ["Ge", "2a", 0, 0.5045, 0.348], ["Ge", "2b", 0.5, 0.3122, 0.5799], ["As", "2a", 0, 0.254, 0.7172], ["As", "2b", 0.5, 0.1245, 0.4076], ["As", "2b", 0.5, 0.4244, 0.989]], "relaxed_in": "r²SCAN+rVV10", "starting_structure": "a calculated one, made by putting other elements into a structure from the Materials Project or the Crystallography Open Database and relaxing it with the learned potential PET-OMat"}, "values": {"mean_charges_e": {"Na": 0.84, "Ge": 0.3, "As": -0.58}, "charges_of_unlike_sites_e": {"Ge1": 0.13, "Ge2": 0.29, "Ge3": 0.47, "As1": -0.48, "As2": -0.69, "As3": -0.56}, "mean_basin_volumes_Å3": {"Na": 10.4, "Ge": 22.2, "As": 30.7}}, "ground_state": {"method": "r²SCAN+rVV10", "program": "our DFT code", "energy_above_hull_meV_per_atom": 0, "magnetic_order": "none"}, "notes_on_the_results": {"notes": ["The remaining notes are on the crystal's structure and ground state.", "Learned potentials relaxed some other structures of this formula and put them higher, and DFT didn't calculate them, so one may still be lower.", "At its size, the gap in r²SCAN+rVV10 is typically 20 to 40% too narrow, by our tests, and can be under half the real one."]}, "run_times": {"this_property": ["Our DFT code, r²SCAN+rVV10 single point with Bader charges (14 atoms, 120 k-points): 2.1 min on 4 vCPUs (Intel Xeon)."]}}